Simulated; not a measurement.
{"formula": "Mg4Pt2InGe", "space_group": "P-6m2", "property": "orbital make-up of the electronic states", "method": {"name": "r²SCAN, with Löwdin's projections of the states", "program": "our DFT code", "known_error": "In our tests on 61 crystals, our DFT code and VASP agreed within 0.05 eV on a centre and 1 point on a share nine times in ten, but another choice of orbitals often changes a share by 10 to 60% of itself, and typically moves a centre by 0.1 eV, or by 0.3 for an early metal's d and 0.7 for a metal's p."}, "notes": ["Our DFT code projects the states on free atoms' orbitals, made orthogonal by Löwdin's method, and our own script averages over energy, so counts and shares are approximate.", "A shell's centre is the mean energy of the middle 80% of its filled states, over all its element's atoms, and its marks are the means around their 10% and 90% points. Its count includes its share of the bonds, so a formally empty shell has one too.", "Energies are from the Fermi level, and states are counted down to −12 eV, or −17 for In 5s, In 5p, Ge 4s and Ge 4p. A shell may have gaps between its marks, so its centre is a mean and needn't be a level. Weight in a distant band can pull a mark far out, and the centre too.", "Densities of states are of both spins, and are converged to about 5%, except beside narrow peaks and in dips. Those at the Fermi level are averaged over about 0.1 eV, so beside a steep edge they take in its tail.", "The rest of the states lies in shells that aren't named, such as most elements' outer s, or in no orbital, as between the atoms. Most metals' empty p shells aren't projected on, so their neighbours' counts and shares take in part of that weight.", "These states are calculated without spin–orbit coupling, which would split In 5p and Pt 5d."], "structure": {"cell": {"a": 4.503, "c": 8.505}, "sites": [["Mg", "2g", 0, 0, 0.3298], ["Mg", "2h", "1/3", "2/3", 0.1697], ["Pt", "1a", 0, 0, 0], ["Pt", "1d", "1/3", "2/3", 0.5], ["In", "1e", "2/3", "1/3", 0], ["Ge", "1f", "2/3", "1/3", 0.5]], "relaxed_in": "r²SCAN", "starting_structure": "a calculated one from the Open Quantum Materials Database"}, "values": {"filled_shells": {"Pt 5d": {"electrons_per_atom": 9.2, "centre_eV": -3.81, "lower_mark_eV": -5.0, "upper_mark_eV": -2.4}, "In 5s": {"electrons_per_atom": 1.4, "centre_eV": -6.19, "lower_mark_eV": -8.5, "upper_mark_eV": -1.7}, "In 5p": {"electrons_per_atom": 3.0, "centre_eV": -3.09, "lower_mark_eV": -6.1, "upper_mark_eV": -0.6}, "Ge 4s": {"electrons_per_atom": 1.7, "centre_eV": -8.92, "lower_mark_eV": -10.5, "upper_mark_eV": -2.7}, "Ge 4p": {"electrons_per_atom": 3.5, "centre_eV": -3.45, "lower_mark_eV": -6.2, "upper_mark_eV": -0.7}}, "states_at_the_fermi_level_per_eV_per_atom": 0.16, "mean_states_per_eV_per_atom_in_ranges_from_the_fermi_level": {"−1.5 to 0 eV": 0.36, "−0.3 to 0 eV": 0.2, "0 to 0.3 eV": 0.15, "0 to 1.5 eV": 0.22}, "shares_at_the_fermi_level_percent": {"In 5p": 27, "Ge 4p": 20, "Pt 5d": 17, "Ge 4s": 4, "In 5s": 3, "the rest": 29}, "states_at_the_fermi_level_per_eV_per_atom_of_its_element": {"Pt 5d": 0.11, "In 5s": 0.043, "In 5p": 0.34, "Ge 4s": 0.05, "Ge 4p": 0.25}}, "ground_state": {"method": "r²SCAN", "program": "our DFT code", "energy_above_hull_meV_per_atom": 31, "magnetic_order": "none"}, "notes_on_the_results": {"notes": ["Within 1.5 eV of the Fermi level the density of states, per eV and atom and averaged over about 0.1 eV, is highest (0.51) at −0.80 eV. Within 1.5 eV of the Fermi level it is lowest (0.15) at +0.20 eV."]}, "run_times": {"this_property": ["Our DFT code, r²SCAN single point with density of states (8 atoms, 324 k-points, 2,312-point k-mesh for the density of states): 53 s on 4 vCPUs (AMD EPYC)."]}}